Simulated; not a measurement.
{"material": "amorphous Sb₂₈As₁₃Te₅₉", "family": "selector and phase-change alloys", "design": {"base": "Te", "second": "As", "second_percent": 13, "third": "Sb", "third_percent": 28, "fourth": null, "fourth_percent": 0}, "nominal_atomic_percent": {"As": 13.0, "Sb": 28.0, "Te": 59.0}, "method": "One cell of this glass, which learned potentials quenched from the melt and DFT then relaxed. One cell's values scatter about the glass's. The melts were cooled under a load, which was chosen to bring six trial glasses near their measured densities. So fast a quench leaves more disorder than a real glass has, and the composition may really crystallise or unmix. VASP then calculated the cells in r²SCAN+rVV10 at one k-point, without spin. A cell counts as relaxed if no force is over 0.15 eV/Å. A learned potential proposes how the ions follow a strain or a field, and directions in which it slides are pinned. That can leave one cell's modulus a fifth too high. The moduli are Voigt's averages, an upper bound. Neighbours are counted within 0.4 Å of the sum of their covalent radii but not across four-membered rings, and their means are over the atoms. The mean bond length averages each kind of bond's median. The formation energy is from the elements' crystals and molecules, whose runs had their own cutoff and k-meshes, with no correction. The electrons' responses are plain r²SCAN's. The spectrum is of independent electrons on a finer mesh, with the empty bands raised by HSE06's shift. Tauc's line is fitted where α is 100,000 to 400,000 per cm. The index is at 1550 nm, from that spectrum alone. The index leaves out the defects' absorption, below the Tauc gap or under 0.25 eV in r²SCAN. A nearly gapless cell's index can be a fifth from the others'.", "check_against_measurements": {"summary": "Against measurements on chalcogenide films and glasses, this method's mean error, and its root-mean-square error in a change, were: density 3% low and 4% (32 cases, and 1 with no value); Young's modulus 14% low and 20% (32 cases); index 7% high and 11% (18 cases); dielectric constant κ 4% high and 24% (8 cases, and 2 with no value); Tauc gap 22% low and 29% (27 cases). Over amorphous materials of all sorts, they were 1% high and 2% for 50 bond lengths, and 1% high and 13% for 53 coordination numbers. Between like materials the Tauc gap did no better than predicting no change. There were too few cases to judge dielectric constant κ. No formation energy or thermal conductivity was compared.", "properties": {"density": {"bar": "met", "least_change_taken_as_resolved": "10%"}, "Young's modulus": {"bar": "missed, with an error in a change of 20%, against a bar of 13% and 44% for predicting no change", "least_change_taken_as_resolved": "22%"}, "refractive index": {"bar": "missed, with an error in a change of 11%, against a bar of 3.5% and 22% for predicting no change", "least_change_taken_as_resolved": "13%"}, "mean bond length": {"bar": "missed, with an error in a change of 2.7% among films, against a bar of 2% and 22% for predicting no change", "least_change_taken_as_resolved": "4%"}, "mean coordination number": {"bar": "missed, with an error in a change of 13% (15% among films), against a bar of 10% and 69% for predicting no change", "least_change_taken_as_resolved": "17%"}}, "failed": {"Tauc gap, between like materials": "an error in a change of 29%, against a bar of 9% and 24% for predicting no change"}}, "atoms_in_the_cell": {"As": 13, "Sb": 27, "Te": 58}, "density_g_per_cm3": 5.802, "youngs_modulus_gpa": 21.106, "mean_coordination": 2.673, "mean_bond_length_angstrom": 2.849, "formation_energy_ev_per_atom": 0.04, "refractive_index": 5.05, "tauc_gap_ev": 0.62, "bulk_modulus_gpa": 17.514, "shear_modulus_gpa": 8.123, "hse06_gap_between_levels_at_gamma_ev": 0.315, "failures": ["It gave no response to a field. Its gap in r²SCAN is under 0.25 eV, which is too narrow for a finite field."], "structure_from_the_learned_potential": {"cubic_cell_side_angstrom": 14.752, "positions_angstrom": {"As": [[13.361, 12.239, 1.989], [12.202, 1.065, 12.184], [13.468, 1.232, 6.596], [8.67, 2.785, 11.36], [6.387, 9.401, 2.317], [14.027, 0.812, 4.183], [6.406, 11.879, 14.534], [3.396, 5.329, 6.029], [11.809, 6.961, 14.169], [8.121, 7.136, 4.867], [8.459, 12.406, 13.274], [9.753, 0.642, 12.053], [6.372, 9.403, 14.61]], "Sb": [[2.138, 3.057, 6.958], [3.029, 8.791, 14.383], [2.657, 8.695, 3.678], [10.172, 5.057, 11.33], [4.798, 2.801, 2.302], [14.468, 6.141, 0.035], [7.894, 13.923, 8.457], [3.921, 14.422, 9.167], [0.72, 2.933, 2.644], [0.075, 1.912, 10.32], [12.604, 2.514, 14.518], [2.341, 2.508, 13.603], [5.195, 10.799, 8.876], [11.704, 10.98, 3.713], [4.582, 5.721, 13.859], [6.346, 2.051, 13.241], [3.815, 7.101, 8.422], [13.734, 5.767, 8.143], [11.592, 11.342, 12.122], [7.349, 7.688, 9.72], [8.702, 6.685, 2.24], [5.653, 1.604, 5.892], [9.526, 4.962, 5.669], [0.295, 9.352, 11.076], [14.288, 10.491, 6.812], [8.833, 8.67, 13.787], [10.617, 1.83, 7.664]], "Te": [[4.992, 9.026, 6.684], [7.85, 11.063, 5.619], [7.733, 12.37, 1.993], [10.102, 11.097, 0.183], [11.444, 8.932, 9.22], [1.889, 12.534, 0.516], [8.069, 10.382, 11.608], [8.099, 2.516, 8.833], [11.762, 12.354, 6.197], [7.596, 6.327, 12.189], [0.66, 0.25, 8.089], [13.265, 4.603, 2.225], [10.043, 8.762, 5.593], [4.315, 3.923, 11.747], [14.136, 4.119, 12.755], [8.824, 0.975, 14.543], [11.753, 14.207, 1.283], [0.853, 8.875, 1.46], [13.496, 9.83, 13.527], [12.111, 3.482, 9.396], [5.604, 4.414, 4.811], [3.165, 1.228, 4.587], [1.51, 6.024, 4.416], [5.461, 13.574, 3.091], [6.669, 4.18, 0.403], [8.466, 11.038, 8.351], [6.165, 5.494, 8.476], [5.246, 13.363, 6.838], [9.471, 4.055, 2.963], [2.412, 11.565, 9.116], [13.031, 7.216, 10.771], [1.331, 4.552, 9.427], [9.403, 13.45, 5.072], [11.436, 0.922, 3.756], [6.278, 13.956, 10.85], [13.009, 13.551, 13.249], [11.31, 7.817, 1.872], [0.374, 1.038, 0.565], [2.592, 4.754, 1.025], [1.927, 11.968, 6.388], [4.834, 7.259, 2.565], [10.402, 4.641, 14.282], [13.842, 9.222, 4.348], [14.015, 3.695, 5.841], [7.122, 1.205, 3.224], [9.762, 6.543, 8.656], [11.89, 6.514, 5.461], [13.287, 11.422, 9.788], [4.483, 2.466, 8.542], [1.732, 7.046, 12.483], [2.659, 11.229, 12.958], [4.022, 10.987, 2.05], [0.416, 13.227, 3.59], [0.809, 8.239, 7.972], [10.842, 14.22, 9.135], [1.984, 0.305, 11.707], [4.3, 0.741, 0.099], [4.46, 8.701, 10.807]]}}, "structure_relaxed_by_dft": {"cubic_cell_side_angstrom": 14.944, "positions_angstrom": {"As": [[13.685, 12.436, 2.015], [12.404, 1.145, 12.332], [13.496, 1.276, 6.693], [8.899, 2.867, 11.714], [6.375, 9.598, 2.36], [14.15, 0.882, 4.309], [6.488, 12.007, 14.753], [3.394, 5.38, 6.16], [12.063, 7.105, 14.368], [8.226, 7.323, 4.868], [8.487, 12.575, 13.399], [9.962, 0.678, 12.288], [6.521, 9.524, 14.825]], "Sb": [[2.128, 3.043, 6.941], [3.087, 8.855, 14.516], [2.675, 8.656, 3.682], [10.401, 5.151, 11.475], [4.932, 2.832, 2.27], [14.701, 6.232, 0.031], [7.851, 14.132, 8.575], [3.793, 14.627, 9.186], [0.836, 3.15, 2.67], [0.07, 1.931, 10.435], [12.866, 2.554, 14.706], [2.408, 2.488, 13.854], [5.157, 11.025, 8.96], [11.924, 11.138, 3.666], [4.852, 5.72, 13.89], [6.561, 1.956, 13.433], [3.868, 7.255, 8.652], [13.903, 5.784, 8.288], [11.831, 11.638, 12.33], [7.491, 7.789, 9.918], [8.774, 6.664, 2.247], [5.728, 1.784, 5.909], [9.51, 5.083, 5.745], [0.169, 9.476, 11.218], [14.366, 10.444, 6.943], [9.051, 8.896, 14.113], [10.556, 1.914, 7.864]], "Te": [[4.96, 9.147, 6.83], [8.01, 11.197, 5.732], [7.82, 12.504, 2.033], [10.187, 11.409, 0.145], [11.547, 8.976, 9.342], [2.077, 12.785, 0.338], [8.341, 10.466, 11.821], [8.139, 2.555, 9.24], [11.913, 12.518, 6.155], [7.848, 6.436, 12.386], [0.509, 0.226, 8.176], [13.475, 4.68, 2.218], [10.255, 8.838, 5.583], [4.368, 3.856, 11.942], [14.541, 4.087, 12.995], [9.01, 0.94, 14.781], [12.131, 14.422, 1.235], [0.919, 8.969, 1.423], [13.699, 10.049, 13.707], [12.222, 3.481, 9.545], [5.615, 4.573, 4.865], [3.289, 1.302, 4.55], [1.556, 6.043, 4.436], [5.614, 13.733, 3.238], [6.872, 4.158, 0.314], [8.5, 11.254, 8.459], [6.172, 5.617, 8.721], [5.24, 13.483, 6.933], [9.413, 4.047, 3.09], [2.334, 11.724, 9.267], [13.191, 7.293, 10.932], [1.333, 4.529, 9.483], [9.565, 13.54, 5.08], [11.592, 0.847, 3.739], [6.103, 14.061, 10.901], [13.349, 13.831, 13.354], [11.331, 7.938, 1.872], [0.527, 1.087, 0.736], [2.771, 4.788, 0.977], [1.765, 12.051, 6.543], [4.865, 7.368, 2.41], [10.766, 4.76, 14.455], [13.985, 9.318, 4.384], [14.062, 3.732, 5.955], [7.207, 1.176, 3.267], [9.851, 6.622, 8.774], [11.956, 6.514, 5.543], [13.274, 11.52, 9.84], [4.432, 2.516, 8.555], [1.6, 7.227, 12.616], [2.714, 11.313, 13.084], [4.094, 11.089, 2.061], [0.327, 13.446, 3.822], [0.827, 8.261, 8.03], [10.817, 14.399, 9.2], [2.04, 0.374, 11.812], [4.473, 0.717, 0.153], [4.618, 8.825, 10.977]]}}, "run_times": ["melt and quench on a learned NEP in LAMMPS, and an anneal on PET-MAD-S 1.6, 6 runs (98 to 102 atoms): 899 to 1,196 s each on 4 vCPUs (AMD EPYC).", "r²SCAN+rVV10 relaxation in VASP, 6 runs (98 to 102 atoms): 812 to 2,014 s each on 16 vCPUs (AMD EPYC, Intel Xeon).", "r²SCAN response to a field in VASP, with no result, 3 runs: 85 to 119 s each on 16 vCPUs (AMD EPYC, Intel Xeon).", "r²SCAN+rVV10 elastic constants in VASP, 6 runs (98 to 102 atoms): 1,325 to 1,618 s each on 16 vCPUs (AMD EPYC, Intel Xeon).", "HSE06 levels in VASP, 4 runs (98 to 102 atoms): 210 to 342 s each on 16 vCPUs (AMD EPYC).", "r²SCAN optical spectrum in VASP, 4 runs (98 to 102 atoms): 608 to 1,134 s each on 16 vCPUs (AMD EPYC, Intel Xeon).", "r²SCAN response to a field in VASP (102 atoms): 2,413 s on 16 vCPUs (Intel Xeon).", "r²SCAN+rVV10 force constants in VASP (102 atoms): 993 s on 16 vCPUs (AMD EPYC)."]}